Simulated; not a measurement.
{"defect": "interstitial O", "place": "1.9 Å into the amorphous InGa₃Zn₂O₈ from interface 1, amorphous InGa₃Zn₂O₈ under amorphous Al₂O₃", "stack": "amorphous Al₂O₃ on amorphous InGa₃Zn₂O₈", "series": ["interstitial O in a stack of amorphous Al₂O₃ on amorphous InGa₃Zn₂O₈, by its depth at interface 1, amorphous InGa₃Zn₂O₈ under amorphous Al₂O₃"], "model": "The clean cell has 270 atoms and is 11.0 × 11.0 Å in the plane. It repeats 14 Å of amorphous InGa₃Zn₂O₈ and 11 Å of amorphous Al₂O₃, with no vacuum. The periodic stack has 14 Å of amorphous InGa₃Zn₂O₈ and 11 Å of amorphous Al₂O₃, with two abrupt interfaces and no hydrogen. Both glasses were melted and quenched together, with walls to keep their cations from mixing, on the learned potential NEP89, and then annealed on the learned potential PET-MAD, while a restraint kept the layers from polarising along the normal. This one was chosen from 8 that r²SCAN relaxed, by their energies, gaps, built-in fields and odd coordinations. It was quenched as InGaZnO₄, and Ga then replaced half of the In, evenly in depth and on the sites with fewer neighbours. r²SCAN aged it by keeping whichever of 1022 local disturbances lowered it, and relaxed its atoms and its period at a fixed area. The glass rearranged on that replacement, with atoms moving by up to 2.2 Å, so a site may have other neighbours than in the InGaZnO₄ stack. It is one model of many possible local structures.", "method": "Plane-wave PAW DFT in our DFT code, with waves that fade out about a cutoff of 510 eV and end at 561, the one k-point (¼, ¼, ¼) and 0.01 eV of Gaussian smearing. The meta-GGA r²SCAN and the screened hybrid HSE06 each relaxed all the atoms, at a fixed lattice. The learned potential PET-MAD, which knows no charge, relaxed 124 starts near this site and proposed 32 forms. Rough neutral single points, and then the relaxed states' orbitals, suggested which charges could be stable with the Fermi level between about 0.0 and 3.1 eV on HSE06's scale below. No charge past ±4 was tried, nor past ±2 in a cell that differs from the clean one only by an O atom or an added H. r²SCAN relaxed the likeliest forms, and some that were built by rule, with the charge +2, +1, 0, −1 or −2. In each charge that it held, it also relaxed any new form among the lowest two that another learned potential found from those forms and 32 or more distortions. That search had two rounds, whose starts and forms are counted together, repeats included. The second had more and other distortions, and handed up to twice as many forms to r²SCAN. In the end, in the model of the images, one Gaussian and its dipole were replaced, unless that gave a lower energy, by three Gaussian charges of either sign, at the defect's centre and 4 Å above and below it, which add up to its own and are fitted to the far atoms' potential. The forms were then ranked again. HSE06 relaxed the lowest of them and further starts, with the charge +2, +1, 0, −1 or −2. Each charge's lowest state was then solved again, in every functional, with a free spin and a search for lower electronic states. A charge counts only if it stays at the defect. Its periodic images are removed by this study's own solution of Komsa and Pasquarello's model, with a Gaussian charge and a fitted dipole between layers of calculated permittivity, lined up at the far atoms. As a check, HSE06 relaxed each state again in a cell of twice the area, without that search. A layer's band edges are calculated apart, in the same functional on a k-mesh, and lined up by the potential at its inner atoms. They are the bulk material's, and lack a thin layer's confinement, though a monolayer's are those of the lone sheet. A crystal's have r²SCAN's shift from spin–orbit coupling, which nothing else has, and a glass's lie in the tails of its bands. No energy has vibrations or temperature.", "known_errors": "Against 10 measured levels of dangling bonds at Si and SiC under SiO₂, HSE06 was 0.58 eV off on average (28% of the gap). That failed our check, as it did no better between like cases than predicting no change. On Si its +1/0 levels were on average 0.31 eV too low (28%), and its 0/−1 levels 0.13 eV too high (12%). On SiC those of a C adatom over a second-layer C, which may not be the measured centre, were 2.01 eV too high (62%). Against 46 measured levels of main-group defects in bulk crystals, placed in the middle of such stacks' channels, HSE06 gave a value for 43, and was 0.13 eV off on average (7% of the gap). That missed our marks, but beat predicting no change between like cases. Against 24 measured levels of transition metals placed likewise, HSE06 was 0.18 eV off on average (13% of the gap). That passed our check. Against 9 measured levels in insulators, which are less surely assigned, HSE06 gave a value for 7, and was 0.54 eV off on average (8% of the insulator's calculated gap), mostly too low. That missed our marks, but beat predicting no change between like cases. Against 36 measured valence offsets at insulators, HSE06 was 0.73 eV off on average (36% of their size), mostly too low. That missed our marks, but beat predicting no change between like cases. HSE06's isotropic hyperfine couplings were a median of 22% from 9 measured ones. That missed our marks, but beat predicting no change between like cases. A 4×4 k-mesh moved r²SCAN's formation energies of seven defects by up to 0.03 eV (about 1%) in a stack on Si that is 12 Å wide, and a Si vacancy's by 0.18 eV (about 5%) in one of 11 Å. The search for forms had one round unless the method says two, and it can miss a lower one, above all in a glass. After one round, a harder search put some charge over 0.1 eV lower in r²SCAN in 18 of 70 random defects, by 0.55 eV on average (19% of those formation energies) and up to 1.3. After two, a third round did so in 8 of 50 others, by 0.47 eV on average (23% of those formation energies) and up to 1.0. A state with fewer than two unpaired electrons had our DFT code's light search for lower electronic states, and its standard one lowered none of 180 such states. In 139 defects, VASP's r²SCAN levels on the same structures differed by 0.02 eV on average (0.8% of the first layer's HSE06 gap).", "notes": ["In HSE06 these atoms have left their sites in the clean stack, by up to 1.7 Å: in charge −2, O138. The energies and levels of such a charge include that rearrangement.", "In charge −1 and −2 the atoms ended in different forms in HSE06 and r²SCAN, so part of their difference is one of structure.", "In HSE06's charge −2 the stack has rebonded well beyond the defect, and an atom over 5 Å away has moved by over 1 Å. Its energy and levels include that rearrangement.", "In HSE06's charge +1, 0 and −2 the added atom has pushed one of the stack's own over 2 Å away. The place given is the added atom's, and the trap may lie several Å from it.", "A level within about 1 eV of an edge of amorphous InGa₃Zn₂O₈ may be that of a carrier which the glass traps by itself, beside the defect.", "In charge −1 it lies 3.0 Å into the amorphous InGa₃Zn₂O₈ from interface 1, amorphous InGa₃Zn₂O₈ under amorphous Al₂O₃.", "In HSE06 the valence band of amorphous Al₂O₃ reaches into the gap of amorphous InGa₃Zn₂O₈, to 0.25 eV, so a level or a Fermi level under that lies in that band."], "conventions": "Edges, levels and orbitals count from each functional's own valence edge of amorphous InGa₃Zn₂O₈, where that layer comes nearest to the defect. A formation energy has the Fermi level there, and exchanges atoms with O₂ molecules. Atoms keep their numbers in the clean stack. The near atoms' places count from the defect's centre, with z across the layers. Each is at its periodic image nearest that, so a bond may cross the cell's edge. An IAO charge is an atom's charge in our DFT code's intrinsic atomic orbitals. A distortion includes any shift of whole layers against each other, which so small a cell can exaggerate.", "band_edges_eV": {"HSE06": {"amorphous InGa₃Zn₂O₈": {"valence": 0.0, "conduction": 2.86}, "amorphous Al₂O₃": {"valence": 0.25, "conduction": 5.69}}, "HISS": {"amorphous InGa₃Zn₂O₈": {"valence": 0.0, "conduction": 3.81}, "amorphous Al₂O₃": {"valence": 0.19, "conduction": 6.7}}, "TASK": {"amorphous InGa₃Zn₂O₈": {"valence": 0.0, "conduction": 2.71}, "amorphous Al₂O₃": {"valence": 0.14, "conduction": 6.26}}, "r²SCAN": {"amorphous InGa₃Zn₂O₈": {"valence": 0.0, "conduction": 1.71}, "amorphous Al₂O₃": {"valence": 0.18, "conduction": 4.56}}}, "lowest held charges as the Fermi level rises through the gap of amorphous InGa₃Zn₂O₈": {"HSE06": ["+1", "0", "−2"], "HISS": ["+1", "0", "−2"], "TASK": ["+1", "0", "−2"], "r²SCAN": ["+1", "0", "−2"]}, "charge_transition_levels": [{"charges": "+1/0", "eV": {"HSE06": 1.63, "HISS": 2.14, "TASK": 0.57, "r²SCAN": 0.66}, "against amorphous InGa₃Zn₂O₈": {"in the gap": ["HSE06", "HISS", "TASK", "r²SCAN"]}, "in_HSE06": {"both_charges_can_be_the_lowest": true, "mass_weighted_distortion_angstrom_root_u": 5.4, "note": "The two charges differ in their bonds, so the distortion and any relaxation energy include that rebonding, which may have a barrier.", "from the edges of amorphous InGa₃Zn₂O₈, eV": {"over_valence": 1.63, "under_conduction": 1.23}, "from the edges of amorphous Al₂O₃, eV": {"over_valence": 1.38, "under_conduction": 4.06}, "eV in a cell of twice the area": 1.66}}, {"charges": "0/−1", "eV": {"HSE06": 2.63, "HISS": 3.21, "TASK": 1.6, "r²SCAN": 1.33}, "against amorphous InGa₃Zn₂O₈": {"in the gap": ["HSE06", "HISS", "TASK", "r²SCAN"]}, "in_HSE06": {"both_charges_can_be_the_lowest": false, "mass_weighted_distortion_angstrom_root_u": 19.7, "note": "The two charges differ in their bonds, so the distortion and any relaxation energy include that rebonding, which may have a barrier.", "from the edges of amorphous InGa₃Zn₂O₈, eV": {"over_valence": 2.63, "under_conduction": 0.23}, "from the edges of amorphous Al₂O₃, eV": {"over_valence": 2.38, "under_conduction": 3.06}, "eV in a cell of twice the area": 2.61}}, {"charges": "0/−2", "eV": {"HSE06": 1.98, "HISS": 2.44, "TASK": 0.96, "r²SCAN": 0.96}, "against amorphous InGa₃Zn₂O₈": {"in the gap": ["HSE06", "HISS", "TASK", "r²SCAN"]}, "in_HSE06": {"both_charges_can_be_the_lowest": true, "mass_weighted_distortion_angstrom_root_u": 22.3, "note": "The two charges differ in their bonds, so the distortion and any relaxation energy include that rebonding, which may have a barrier.", "from the edges of amorphous InGa₃Zn₂O₈, eV": {"over_valence": 1.98, "under_conduction": 0.88}, "from the edges of amorphous Al₂O₃, eV": {"over_valence": 1.73, "under_conduction": 3.71}, "eV in a cell of twice the area": 1.99}}, {"charges": "−1/−2", "eV": {"HSE06": 1.33, "HISS": 1.67, "TASK": 0.32, "r²SCAN": 0.59}, "against amorphous InGa₃Zn₂O₈": {"in the gap": ["HSE06", "HISS", "TASK", "r²SCAN"]}, "in_HSE06": {"both_charges_can_be_the_lowest": false, "mass_weighted_distortion_angstrom_root_u": 26.9, "note": "The two charges differ in their bonds, so the distortion and any relaxation energy include that rebonding, which may have a barrier.", "from the edges of amorphous InGa₃Zn₂O₈, eV": {"over_valence": 1.33, "under_conduction": 1.53}, "from the edges of amorphous Al₂O₃, eV": {"over_valence": 1.08, "under_conduction": 4.36}, "at the fixed atoms of charge −1": {"vertical_level_eV": 3.5, "relaxation_energy_eV": 2.17}, "eV in a cell of twice the area": 1.37}}], "U = E(q+1) + E(q−1) − 2E(q), in eV, by q": {"0": {"HSE06": 1.0, "HISS": 1.07, "TASK": 1.03, "r²SCAN": 0.66}, "−1": {"HSE06": -1.3, "HISS": -1.54, "TASK": -1.28, "r²SCAN": -0.74}}, "charge_states": [{"charge": "+1", "formation_energy_eV": {"HSE06": -0.67, "HISS": -1.19, "r²SCAN": 0.15}, "in_HSE06": {"net_spin_moment_mu_B": 1, "atoms": [{"atom": "O271", "bonds_angstrom": {"Ga18": 1.849, "Ga3": 1.871, "Zn47": 1.91}, "bond_angles_degrees": [108.9, 121.1, 123.7], "iao_charge": -0.91}, {"atom": "O138", "bonds_angstrom": {"O246": 1.308, "Ga14": 2.003}, "bond_angles_degrees": [106.7], "iao_charge": -0.17, "iao_charge_in_the_clean_stack": -0.92}, {"atom": "O246", "bonds_angstrom": {"O138": 1.308, "Ga3": 2.14}, "bond_angles_degrees": [99.5], "iao_charge": -0.26, "iao_charge_in_the_clean_stack": -0.91}, {"atom": "Ga3", "bonds_angstrom": {"O266": 1.846, "O271": 1.871, "O268": 1.901, "O103": 2.003, "O246": 2.14}, "iao_charge": 1.1, "iao_charge_in_the_clean_stack": 1.11}, {"atom": "Ga18", "bonds_angstrom": {"O85": 1.831, "O253": 1.834, "O271": 1.849, "O78": 1.873}, "bond_angles_degrees": [104.1, 105.0, 105.2, 106.4, 114.5, 120.4], "iao_charge": 1.12, "iao_charge_in_the_clean_stack": 1.12}, {"atom": "Zn47", "bonds_angstrom": {"O271": 1.91, "O216": 1.916, "O226": 2.018, "O240": 2.059}, "bond_angles_degrees": [75.5, 101.6, 109.6, 113.6, 114.0, 131.8], "iao_charge": 1.55, "iao_charge_in_the_clean_stack": 1.55}, {"atom": "Zn59", "bonds_angstrom": {"O112": 1.904, "O84": 2.006, "O241": 2.074, "O90": 2.258}, "bond_angles_degrees": [71.3, 94.0, 99.9, 102.2, 129.7, 130.4], "iao_charge": 1.52, "iao_charge_in_the_clean_stack": 1.53}], "new_bonds_angstrom": {"Ga3–O103": 2.0, "Ga3–O271": 1.87, "Ga18–O271": 1.85, "Zn47–O271": 1.91, "Zn59–O90": 2.26, "O138–O246": 1.31}, "broken_bonds_angstrom": {"Ga3–O138": 2.69, "Ga18–O246": 4.7, "Zn47–O246": 3.38, "Zn59–O138": 2.86}, "largest_move_of_a_host_atom_angstrom": {"within 5 Å": 3.04, "beyond": 0.48}, "hirshfeld_spins": {"O138": 0.5, "O246": 0.44}, "hyperfine_couplings_MHz": [{"atom": "O138", "isotope": "O-17", "isotropic": -48.3, "principal_values": [-234.8, 42.8, 47.1]}, {"atom": "O246", "isotope": "O-17", "isotropic": -43.9, "principal_values": [-209.3, 36.3, 41.2]}, {"atom": "Ga14", "isotope": "Ga-69", "isotropic": -20.3, "principal_values": [-22.7, -22.1, -16.0]}, {"atom": "Ga3", "isotope": "Ga-69", "isotropic": -14.3, "principal_values": [-15.0, -14.6, -13.4]}], "included_correction_for_periodic_images_eV": 0.06, "near_atoms_angstrom": {"O271": [-0.02, -0.03, 0.01], "Ga3": [0.49, 1.7, -0.5], "Ga18": [-0.43, -1.31, -1.26], "Zn47": [0.74, -0.43, 1.71], "O103": [-1.27, 2.27, -1.27], "O85": [0.98, -1.3, -2.43], "O78": [-1.9, -0.62, -2.19], "In40": [-2.76, 0.78, -0.8], "O268": [0.01, 2.84, 0.94], "O266": [1.3, 1.7, -2.16], "O253": [-1.04, -2.9, -0.56], "O216": [2.59, -0.95, 1.64], "O246": [2.47, 2.08, 0.23], "O226": [0.82, 1.16, 2.95], "O105": [-2.84, 1.1, 1.28], "O204": [-2.05, -1.79, 2.0], "O130": [-3.47, -1.05, 0.07], "O240": [-0.09, -1.1, 3.47], "O138": [2.44, 3.38, 0.26], "O112": [4.77, -0.12, 0.13], "O90": [-4.44, 1.69, -1.56], "Zn59": [4.74, 1.75, -0.23], "O241": [4.31, 2.75, -2.0], "Ga14": [3.59, 3.95, 1.79], "O84": [5.12, 3.31, 0.96]}}, "change of HSE06's formation energy in a cell of twice the area, eV": -0.02}, {"charge": "0", "formation_energy_eV": {"HSE06": 0.96, "HISS": 0.95, "r²SCAN": 0.81}, "in_HSE06": {"net_spin_moment_mu_B": 0, "atoms": [{"atom": "O271", "bonds_angstrom": {"Ga18": 1.841, "Ga3": 1.905, "Zn47": 1.908}, "bond_angles_degrees": [104.9, 123.0, 124.3], "iao_charge": -0.92}, {"atom": "Ga3", "bonds_angstrom": {"O266": 1.871, "O271": 1.905, "O268": 1.918, "O246": 1.942, "O103": 2.108}, "iao_charge": 1.11, "iao_charge_in_the_clean_stack": 1.11}, {"atom": "O138", "bonds_angstrom": {"O246": 1.48, "Ga14": 1.857}, "bond_angles_degrees": [98.1], "iao_charge": -0.47, "iao_charge_in_the_clean_stack": -0.92}, {"atom": "Ga18", "bonds_angstrom": {"O85": 1.833, "O253": 1.84, "O271": 1.841, "O78": 1.872}, "bond_angles_degrees": [103.1, 105.4, 105.5, 105.7, 115.6, 120.2], "iao_charge": 1.12, "iao_charge_in_the_clean_stack": 1.12}, {"atom": "O246", "bonds_angstrom": {"O138": 1.48, "Ga3": 1.942, "Zn59": 2.02}, "bond_angles_degrees": [91.0, 95.2, 140.6], "iao_charge": -0.56, "iao_charge_in_the_clean_stack": -0.91}, {"atom": "Zn47", "bonds_angstrom": {"O271": 1.908, "O216": 1.916, "O226": 2.014, "O240": 2.081}, "bond_angles_degrees": [75.0, 102.7, 109.1, 113.9, 114.4, 131.7], "iao_charge": 1.55, "iao_charge_in_the_clean_stack": 1.55}, {"atom": "Zn59", "bonds_angstrom": {"O112": 1.936, "O246": 2.02, "O241": 2.04, "O84": 2.061}, "bond_angles_degrees": [93.7, 100.6, 101.4, 104.7, 123.5, 125.8], "iao_charge": 1.53, "iao_charge_in_the_clean_stack": 1.53}], "new_bonds_angstrom": {"Ga3–O103": 2.11, "Ga3–O271": 1.91, "Ga18–O271": 1.84, "Zn47–O271": 1.91, "Zn59–O246": 2.02, "O138–O246": 1.48}, "broken_bonds_angstrom": {"Ga3–O138": 2.46, "Ga18–O246": 4.58, "Zn47–O246": 3.22, "Zn59–O138": 2.61}, "largest_move_of_a_host_atom_angstrom": {"within 5 Å": 2.95, "beyond": 0.3}, "localised_orbitals": [{"eV": 0.58, "spin": "both", "filling": 1.0, "share_on_the_near_atoms": 0.39, "largest_shares": {"O138": 0.48, "O246": 0.33}}], "included_correction_for_periodic_images_eV": 0.0, "near_atoms_angstrom": {"O271": [0.0, 0.0, 0.0], "Ga18": [-0.4, -1.3, -1.24], "Ga3": [0.65, 1.74, -0.43], "Zn47": [0.76, -0.4, 1.71], "O103": [-1.19, 2.28, -1.31], "In40": [-2.69, 0.79, -0.82], "O85": [1.0, -1.29, -2.42], "O78": [-1.86, -0.64, -2.21], "O268": [-0.05, 2.84, 0.98], "O266": [1.33, 1.71, -2.18], "O253": [-1.03, -2.88, -0.56], "O246": [2.44, 1.96, 0.29], "O216": [2.59, -0.95, 1.64], "O105": [-2.77, 1.08, 1.27], "O226": [0.81, 1.17, 2.97], "O204": [-2.05, -1.78, 2.0], "O130": [-3.44, -1.04, 0.04], "O240": [-0.1, -1.1, 3.47], "O138": [2.39, 3.41, 0.05], "Zn59": [4.38, 1.75, -0.24], "O112": [4.79, -0.11, 0.12], "Ga14": [3.34, 3.96, 1.55], "O241": [4.36, 2.63, -2.07], "O84": [5.01, 3.3, 0.96]}}, "change of HSE06's formation energy in a cell of twice the area, eV": 0.0, "higher_forms_without_the_electronic_search": {"r²SCAN": [{"eV_higher": 0.34, "net_spin_moment_mu_B": 0, "new_bonds_angstrom": {"Ga8–O271": 1.88, "Ga29–O261": 2.21, "Zn53–O271": 2.02, "O253–O271": 1.48}, "broken_bonds_angstrom": {"Ga6–O258": 2.63, "Ga8–O253": 2.54, "Zn53–O253": 2.84}}, {"eV_higher": 0.47, "net_spin_moment_mu_B": 0, "new_bonds_angstrom": {"Ga24–O110": 2.24, "Ga29–O261": 2.04, "Ga30–O271": 1.95, "Zn53–O271": 2.0, "O82–Al176": 2.19, "O218–O271": 1.48}, "broken_bonds_angstrom": {"Ga30–O218": 2.5, "Zn53–O218": 2.71, "O82–Al149": 2.53}}, {"eV_higher": 0.55, "net_spin_moment_mu_B": 0, "new_bonds_angstrom": {"Ga3–O103": 2.21, "Ga8–O271": 1.99, "Ga30–O271": 2.04, "In31–O271": 2.23, "Ga39–O72": 2.24, "O130–O271": 1.47}}, {"eV_higher": 0.72, "net_spin_moment_mu_B": 2, "new_bonds_angstrom": {"Ga3–O103": 2.2, "Ga8–O271": 1.86, "Ga11–O253": 2.03, "Ga18–O271": 1.99, "Ga29–O261": 2.26, "Ga30–O271": 2.2, "Ga39–O72": 2.19, "Zn47–O253": 2.15, "Zn53–O271": 2.08}, "broken_bonds_angstrom": {"Ga8–O253": 3.2, "Zn53–O253": 3.92}}, {"eV_higher": 0.84, "net_spin_moment_mu_B": 0, "new_bonds_angstrom": {"Ga18–O271": 1.92, "Ga30–O271": 1.87, "O78–O271": 1.49, "O82–Al176": 2.15}, "broken_bonds_angstrom": {"Ga18–O78": 3.01, "Ga30–O78": 2.4, "O82–Al149": 2.62}}, {"eV_higher": 1.32, "net_spin_moment_mu_B": 0, "new_bonds_angstrom": {"Ga18–O271": 1.96, "Zn53–O271": 2.09, "O82–Al176": 2.06, "O253–O271": 1.53}, "broken_bonds_angstrom": {"Zn53–O253": 3.18, "O82–Al149": 2.65}}]}}, {"charge": "−1", "formation_energy_eV": {"HSE06": 3.59, "HISS": 4.15, "r²SCAN": 2.14}, "in_HSE06": {"net_spin_moment_mu_B": 1, "atoms": [{"atom": "O271", "bonds_angstrom": {"Ga8": 1.873, "Zn53": 1.944, "Ga30": 1.986}, "bond_angles_degrees": [104.7, 114.0, 135.6], "iao_charge": -0.71}, {"atom": "O253", "bonds_angstrom": {"Ga18": 1.831, "Zn44": 2.066, "Ga8": 2.185}, "bond_angles_degrees": [87.3, 122.0, 141.9], "iao_charge": -0.76, "iao_charge_in_the_clean_stack": -0.94}, {"atom": "Ga6", "bonds_angstrom": {"O75": 1.832, "O266": 1.862, "O224": 1.888, "O85": 1.89}, "bond_angles_degrees": [91.9, 92.0, 100.1, 105.2, 130.7, 143.4], "iao_charge": 1.08, "iao_charge_in_the_clean_stack": 1.05}, {"atom": "O258", "bonds_angstrom": {"Zn50": 1.891, "Zn41": 1.967, "In23": 2.031}, "bond_angles_degrees": [103.7, 106.6, 129.3], "iao_charge": -1.11, "iao_charge_in_the_clean_stack": -1.04}, {"atom": "Zn53", "bonds_angstrom": {"O74": 1.924, "O271": 1.944, "O81": 1.995, "O218": 2.106, "O129": 2.137}, "iao_charge": 1.52, "iao_charge_in_the_clean_stack": 1.52}, {"atom": "O82", "bonds_angstrom": {"Al172": 1.884, "Al153": 1.91, "Al176": 2.098, "Al171": 2.177}, "bond_angles_degrees": [88.2, 89.4, 92.6, 97.4, 97.5, 173.0], "iao_charge": -0.87, "iao_charge_in_the_clean_stack": -0.87}, {"atom": "Al149", "bonds_angstrom": {"O105": 1.744, "O204": 1.753, "O134": 1.759, "O130": 1.76}, "bond_angles_degrees": [92.0, 95.8, 115.3, 115.4, 116.4, 117.1], "iao_charge": 1.3, "iao_charge_in_the_clean_stack": 1.29}], "new_bonds_angstrom": {"Ga8–O271": 1.87, "Ga29–O261": 2.1, "Ga30–O271": 1.99, "Ga39–O72": 2.22, "Zn53–O271": 1.94, "O82–Al176": 2.1}, "broken_bonds_angstrom": {"Ga6–O258": 2.75, "Zn53–O253": 3.26, "O82–Al149": 2.59}, "largest_move_of_a_host_atom_angstrom": {"within 5 Å": 0.88, "beyond": 0.53}, "hirshfeld_spins": {"O253": 0.46, "O271": 0.44}, "hyperfine_couplings_MHz": [{"atom": "O271", "isotope": "O-17", "isotropic": -69.9, "principal_values": [-232.7, 10.9, 12.0]}, {"atom": "O253", "isotope": "O-17", "isotropic": -62.7, "principal_values": [-223.3, 17.3, 18.0]}, {"atom": "O218", "isotope": "O-17", "isotropic": -22.4, "principal_values": [-46.5, -10.4, -10.2]}, {"atom": "O193", "isotope": "O-17", "isotropic": -2.5, "principal_values": [-6.4, -0.6, -0.4]}], "localised_orbitals": [{"eV": 3.06, "spin": "down", "filling": 0.0, "share_on_the_near_atoms": 0.9, "largest_shares": {"O253": 0.39, "O271": 0.38, "O218": 0.06}}], "included_correction_for_periodic_images_eV": 0.08, "near_atoms_angstrom": {"O246": [0.21, 0.33, 0.02], "Ga18": [-0.22, -0.98, -1.21], "Zn47": [0.66, -0.42, 1.7], "Ga3": [1.11, 1.94, -0.23], "O253": [-0.39, -2.35, -0.01], "O78": [-1.74, -0.51, -2.15], "In40": [-2.63, 0.92, -0.84], "O85": [1.11, -1.14, -2.47], "O266": [1.59, 1.76, -2.01], "O103": [-1.3, 2.45, -1.41], "O216": [2.55, -0.87, 1.66], "O268": [0.14, 3.03, 0.96], "O105": [-2.73, 1.14, 1.29], "O226": [0.81, 1.19, 2.98], "O204": [-2.19, -1.67, 2.05], "O130": [-3.54, -0.85, -0.02], "Ga6": [2.27, 0.28, -2.9], "Al149": [-3.38, -0.43, 1.68], "O271": [-2.13, -2.97, -1.09], "Ga8": [-2.34, -2.96, 0.78], "Al153": [-0.82, 0.62, 3.85], "Zn41": [-0.68, 2.24, -3.41], "Zn44": [0.26, -4.28, 0.36], "Ga30": [-2.9, -1.95, -2.61], "O258": [-0.02, 0.66, -4.38], "Al172": [-1.95, -2.0, 3.81], "O75": [3.89, -0.57, -2.75], "O82": [-2.51, -0.22, 4.1], "O129": [-0.31, -3.84, -3.18], "Zn53": [-1.7, -4.72, -1.83], "O74": [-0.43, 5.31, -0.76], "O224": [2.89, 1.35, -4.33], "O134": [-4.87, -0.45, 2.6], "In23": [-1.04, -0.67, -5.52], "Zn50": [1.35, 1.27, -5.54], "O218": [-3.36, -3.94, -2.86], "O81": [-1.37, 4.86, -3.19], "Al171": [-4.55, -0.94, 4.38], "Al176": [-2.15, -0.16, 6.17]}}, "change of HSE06's formation energy in a cell of twice the area, eV": -0.02, "higher_forms_without_the_electronic_search": {"HSE06": [{"eV_higher": 0.03, "net_spin_moment_mu_B": 1, "new_bonds_angstrom": {"Ga8–O271": 1.86, "Ga11–O253": 2.22, "Ga18–O271": 2.09, "Ga29–O261": 2.22, "Ga30–O271": 2.06, "Ga39–O72": 2.15, "Zn47–O253": 2.02, "Zn53–O271": 2.06}, "broken_bonds_angstrom": {"Ga6–O258": 2.72, "Ga8–O253": 3.0, "Zn53–O253": 3.91}}], "r²SCAN": [{"eV_higher": 0.11, "net_spin_moment_mu_B": 1, "new_bonds_angstrom": {"Ga8–O271": 1.9, "Ga24–O110": 2.3, "Ga29–O261": 2.11, "Ga30–O271": 1.97, "Ga39–O72": 2.25, "Zn53–O271": 1.93, "O82–Al176": 2.08}, "broken_bonds_angstrom": {"Ga6–O258": 2.58, "Zn53–O253": 3.39, "O82–Al149": 2.6}}, {"eV_higher": 0.45, "net_spin_moment_mu_B": 1, "new_bonds_angstrom": {"Ga18–O271": 1.91, "In40–O271": 2.29, "Zn47–O271": 2.04, "O82–Al176": 2.09}, "broken_bonds_angstrom": {"O82–Al149": 2.6}}]}}, {"charge": "−2", "formation_energy_eV": {"HSE06": 4.92, "HISS": 5.82, "r²SCAN": 2.73}, "in_HSE06": {"net_spin_moment_mu_B": 0, "atoms": [{"atom": "O271", "bonds_angstrom": {"Ga18": 1.788, "Zn47": 1.891, "In40": 2.4}, "bond_angles_degrees": [88.1, 114.8, 156.9], "iao_charge": -0.99}, {"atom": "Ga6", "bonds_angstrom": {"O75": 1.808, "O85": 1.913, "O266": 1.926, "O246": 1.937}, "bond_angles_degrees": [81.8, 99.5, 114.6, 116.0, 116.9, 129.0], "iao_charge": 1.09, "iao_charge_in_the_clean_stack": 1.05}, {"atom": "O224", "bonds_angstrom": {"Zn50": 1.892, "In38": 2.04, "In33": 2.088}, "bond_angles_degrees": [100.9, 105.6, 152.7], "iao_charge": -1.01, "iao_charge_in_the_clean_stack": -0.94}, {"atom": "O258", "bonds_angstrom": {"Zn50": 1.887, "Zn41": 1.941, "In23": 2.023}, "bond_angles_degrees": [103.0, 109.0, 131.3], "iao_charge": -1.13, "iao_charge_in_the_clean_stack": -1.04}, {"atom": "Ga18", "bonds_angstrom": {"O271": 1.788, "O253": 1.842, "O85": 1.856, "O78": 1.866}, "bond_angles_degrees": [100.4, 106.2, 107.2, 107.5, 114.1, 119.4], "iao_charge": 1.07, "iao_charge_in_the_clean_stack": 1.12}, {"atom": "O246", "bonds_angstrom": {"Ga3": 1.857, "Ga6": 1.937, "Zn47": 2.102, "Zn59": 2.285}, "bond_angles_degrees": [96.4, 98.5, 101.0, 104.0, 108.5, 140.4], "iao_charge": -0.96, "iao_charge_in_the_clean_stack": -0.91}, {"atom": "Zn43", "bonds_angstrom": {"O104": 1.887, "O193": 1.917, "O138": 1.941}, "bond_angles_degrees": [98.6, 121.4, 137.8], "iao_charge": 1.51, "iao_charge_in_the_clean_stack": 1.52}, {"atom": "O70", "bonds_angstrom": {"Ga39": 1.869, "In31": 2.047, "In36": 2.254}, "bond_angles_degrees": [94.2, 99.8, 112.7], "iao_charge": -0.84, "iao_charge_in_the_clean_stack": -0.92}], "new_bonds_angstrom": {"Ga6–O246": 1.94, "Ga18–O271": 1.79, "In40–O271": 2.4, "Zn43–O138": 1.94, "Zn47–O271": 1.89, "Zn59–O246": 2.28, "O82–Al176": 2.03}, "broken_bonds_angstrom": {"Ga6–O224": 3.27, "Ga6–O258": 3.37, "Ga18–O246": 3.89, "Zn43–O70": 3.3, "Zn43–O245": 3.46, "Zn47–O240": 3.03, "Zn59–O138": 3.16, "O82–Al149": 2.62}, "largest_move_of_a_host_atom_angstrom": {"within 5 Å": 2.5, "beyond": 1.31}, "included_correction_for_periodic_images_eV": 0.37, "near_atoms_angstrom": {"O271": [-0.44, 0.0, 0.07], "Zn47": [1.12, 0.03, 1.13], "Ga18": [-0.5, -1.31, -1.15], "O246": [2.47, 1.0, -0.16], "O85": [1.07, -1.22, -2.13], "In40": [-2.52, 0.8, -0.82], "Ga6": [2.25, 0.27, -1.94], "O268": [0.18, 2.88, 0.84], "O78": [-1.85, -0.67, -2.27], "Ga3": [1.51, 2.56, -0.44], "O253": [-1.06, -2.93, -0.47], "O226": [0.88, 1.11, 2.87], "O103": [-1.47, 2.48, -1.52], "O216": [2.6, -1.07, 1.68], "O266": [1.42, 1.99, -2.23], "O105": [-2.99, 1.08, 1.26], "O204": [-2.19, -1.74, 2.11], "O130": [-3.37, -1.14, -0.02], "Zn41": [-0.56, 2.13, -3.39], "O193": [1.79, -3.72, 0.19], "O258": [-0.02, 0.58, -4.41], "O75": [3.73, -0.42, -2.71], "O138": [2.54, 4.0, -0.03], "Zn59": [4.66, 1.67, -0.24], "In38": [2.87, 3.28, -3.46], "In31": [-5.25, -2.03, -0.36], "Zn50": [1.5, 1.2, -5.36], "In23": [-1.06, -0.68, -5.61], "Zn43": [2.22, -5.27, -0.86], "O224": [3.2, 1.71, -4.72], "O104": [2.03, 5.16, -2.65], "In36": [4.59, -2.32, -3.43], "O70": [4.92, -3.49, -1.53], "Ga39": [-4.79, -4.62, -2.29], "In33": [4.44, 0.49, -5.87]}}, "change of HSE06's formation energy in a cell of twice the area, eV": 0.02, "higher_forms_without_the_electronic_search": {"HSE06": [{"eV_higher": 0.03, "net_spin_moment_mu_B": 0, "new_bonds_angstrom": {"Ga3–O103": 2.24, "Ga8–O271": 1.88, "Ga11–O253": 2.18, "Ga18–O271": 2.04, "Ga29–O261": 2.24, "Ga30–O271": 2.07, "Ga39–O72": 2.22, "Zn47–O253": 2.0, "Zn53–O271": 2.03, "O82–Al176": 2.07}, "broken_bonds_angstrom": {"Ga6–O258": 2.65, "Ga8–O253": 2.97, "Zn53–O253": 3.9, "O82–Al149": 2.68}}], "r²SCAN": [{"eV_higher": 0.14, "net_spin_moment_mu_B": 0, "new_bonds_angstrom": {"Ga6–O246": 1.96, "Ga18–O271": 1.8, "Ga29–O104": 2.23, "In40–O271": 2.37, "Zn43–O138": 2.11, "Zn47–O271": 1.9, "Zn59–O246": 2.2, "O82–Al176": 2.04}, "broken_bonds_angstrom": {"Ga6–O224": 3.26, "Ga6–O258": 3.32, "Ga18–O246": 4.0, "Zn43–O245": 3.07, "Zn47–O240": 3.08, "Zn59–O138": 3.27, "O82–Al149": 2.65}}]}}], "charges_tried_and_not_held": {"HSE06": {"+2": "the charge or a change of bonds went elsewhere in the stack"}, "r²SCAN": {"+2": "a hole lay in the stack's own filled states, wholly or in part"}}, "agreement_of_the_functionals": {"formation_energies_of_one_sign": "3 of 4"}, "run_times": ["r²SCAN relaxation in our DFT code, 26 runs (270 to 271 atoms): 85 to 967 s each on 16 vCPUs (AMD EPYC, Intel Xeon, Intel Xeon 6975P-C, Intel Xeon Platinum 8259CL).", "search of the defect's forms with the learned potential PET-MAD, 2 runs (271 atoms): 547 to 722 s each on 16 vCPUs (AMD EPYC).", "r²SCAN single point with a search for lower states in our DFT code, 8 runs (270 to 271 atoms): 137 to 495 s each on 16 vCPUs (AMD EPYC, Intel Xeon, Intel Xeon 6975P-C).", "r²SCAN rough single points on the proposed forms in our DFT code, 7 runs (271 atoms): 125 to 694 s each on 16 vCPUs (AMD EPYC, Intel Xeon, Intel Xeon 6975P-C).", "relaxations with a learned potential, and not DFT, 6 runs (271 atoms): 9 to 19 s each on one shared H100.", "HSE06 relaxation in our DFT code, 2 runs (270 to 540 atoms): 25 to 29 s each on one H200.", "HSE06 single point with a search for lower states in our DFT code, 8 runs (270 to 271 atoms): 588 to 5,756 s each on 32 vCPUs (AMD EPYC, Intel Xeon).", "HSE06 relaxation in our DFT code, 4 runs (271 atoms): 674 to 1,076 s each on 32 vCPUs (AMD EPYC, Intel Xeon).", "HSE06 relaxation in our DFT code, 4 runs (271 atoms): 393 to 2,764 s each on 16 vCPUs (AMD EPYC, Intel Xeon, Intel Xeon 6975P-C).", "HISS single point with a search for lower states in our DFT code, 5 runs (270 to 271 atoms): 559 to 1,084 s each on 32 vCPUs (AMD EPYC).", "TASK single point with a search for lower states in our DFT code, 5 runs (270 to 271 atoms): 145 to 579 s each on 16 vCPUs (AMD EPYC, Intel Xeon).", "r²SCAN relaxation in our DFT code (270 atoms): 17 s on one H100.", "HSE06 relaxation in our DFT code, 4 runs (541 atoms): 51 to 110 s each on one H100."]}